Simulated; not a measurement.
{"formula": "Y2RhPtAl4", "space_group": "Amm2", "property": "Bader charges", "method": {"name": "r²SCAN, with Bader's analysis of the density", "program": "our DFT code", "known_error": "In our tests on over 100 crystals, our DFT code's and VASP's mean charges of an element differed by 0.01 e in the median, and by about 0.3 e at most, in perchlorates, where our DFT code's match a calculation with all the electrons."}, "notes": ["A Bader charge is not an oxidation state: in a salt it's usually smaller, and in an alloy it also counts how the atoms share the space.", "Our own script averages the atoms' charges, and gives any maximum of the density on a bond between two like atoms of a non-metal or metalloid to those atoms.", "Electrons between the atoms, as in an electride, count as an atom's unless the density has a maximum there.", "The values leave out spin–orbit coupling."], "values": {"mean_charges_e": {"Y": 1.67, "Rh": -3.69, "Pt": -3.98, "Al": 1.08}, "mean_basin_volumes_Å3": {"Y": 15.9, "Rh": 33.5, "Pt": 35.9, "Al": 12.7}}, "structure": {"cell": {"a": 7.041, "b": 4.191, "c": 10.31}, "sites": [["Y", "2a", 0, 0, 0], ["Y", "2b", 0.5, 0, 0.1294], ["Rh", "2a", 0, 0, 0.276], ["Pt", "2b", 0.5, 0, 0.8491], ["Al", "4c", 0.1932, 0, 0.7179], ["Al", "4c", 0.3028, 0, 0.4089]], "relaxed_in": "r²SCAN", "starting_structure": "a calculated one from the Open Quantum Materials Database"}, "ground_state": {"method": "r²SCAN", "program": "our DFT code", "energy_above_hull_meV_per_atom": 25, "magnetic_order": "none"}, "run_times": {"this_property": ["Our DFT code, r²SCAN single point with Bader charges (8 atoms, 576 k-points): 38 s on 4 vCPUs (AMD EPYC)."]}}